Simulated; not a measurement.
{"material": "amorphous SiO₂/largely crystalline HfO₂ with an oxide layer of 50% Dy and 50% Ra", "family": "dipole layers between amorphous silica and largely crystalline hafnia", "design": {"dopant": "Dy", "codopant": "Ra", "share": 50}, "added_cations_1e14_per_cm2": {"Dy": 3.63, "Ra": 3.63}, "method": "Learned potentials made this structure. NEP89 quenched the two films, and PET-MAD relaxed them, and then, with every mass set to 25 u, melted the middle of the stack at 5000 K, held it at 3200 K for 4.5 ps, cooled it to 1400 K in 9 ps and then to 100 K, and relaxed it. r²SCAN in our DFT code at 500 eV (PAW, Γ point, dipole correction) then relaxed it for up to 12 steps, towards 0.12 eV/Å. Atoms tagged 0 stayed where the potentials put them, and those tagged 2 moved as one body. The undoped stacks' and crystalline oxides' values were calculated beforehand in our DFT code, with the same PAW files. A threshold shift is the vacuum step of a blank, which is the same stack with a layer of HfO₂, less this stack's. The learned potential is poor for open 4f shells, so it melted Y in place of Dy, and only the DFT relaxation tells the two apart. There Dy is trivalent, with its 4f electrons held in the core, so their levels are left out of the gap.", "check_against_measurements": "This method missed its check: for six elements, differences between mean shifts were 0.32 V off, where 0.25 was allowed and predicting no change gives 0.44. That supports a large change's direction, and not its size. The other quantities are unchecked. Measured with Dy alone, in other stacks: about −0.25 V from a 1 nm cap, of which an unknown share reached the interface (Van Elshocht et al., Journal of Vacuum Science and Technology B 27, 209, 2009). No measured shift was compared for Ra.", "limits": "There is no silicon channel, gate metal or fixed charge, and the layer was put at the interface by hand. The potentials have no explicit long-range electrostatics. PET-MAD's energies favour large dipoles more than r²SCAN's do, so it probably exaggerates differences between layers. The slab's free faces can set its gap. The melt's height is fixed by an assumed volume for each oxide, which the added thickness mostly repeats.", "note": "This is one small glass. Its step scatters from glass to glass by 0.6 to 1.2 V, depending on the layer, so only the mean of many is a prediction. A state's shares are as our DFT code divides it among the atoms, and another division would give other shares.", "caution": "Some of these results are doubtful; see the notes after them.", "zero_of_the_shifts": "The blank only adds HfO₂ to HfO₂, which should shift nothing, yet its vacuum step lies 0.26 ± 0.05 V from that of the stack with no layer, for an unknown cause. So the zero of these shifts is unsure by about that much, and those from the blank were mostly more negative than the measured ones.", "threshold_shift_of_all_cells_V": {"mean": -0.805, "standard_error": 0.084, "cells": 126, "mean_from_the_stack_with_no_layer": -0.534}, "r2SCAN": {"vacuum_step_hafnia_less_silica_eV": -0.239, "slab_gap_eV": 4.134, "highest_filled_state_shares": {"O": 0.96, "Si": 0.0, "Hf": 0.04, "Ra": 0.0, "Dy": 0.0}, "lowest_empty_state_shares": {"O": 0.63, "Si": 0.12, "Hf": 0.12, "Ra": 0.05, "Dy": 0.09}, "threshold_shift_V": -0.729, "largest_force_left_eV_per_angstrom": 0.103, "dopants": {"Dy": {"effective_coordination_number": 5.03, "oxygen_bond_angstrom": 2.245, "share_of_its_oxygens_on_Si": 0.62, "share_of_its_oxygens_on_Hf": 0.38}, "Ra": {"effective_coordination_number": 8.12, "oxygen_bond_angstrom": 2.915, "share_of_its_oxygens_on_Si": 0.26, "share_of_its_oxygens_on_Hf": 0.76}}, "Si_O_Si_bridges": 43, "oxygens_on_one_Si": 10, "O_O_bonds": 0}, "structure_from_the_learned_potentials": {"cell_angstrom": [10.5, 10.5, 30.0], "elements": "O O O Si O O Si O O Si Si Si O O Si Si O Si O Si O Si Si Si O O Si O Si O O O Si Si O O Si O O Si O O Si O O O O O O O O O O Si O Si Si O O Si O O O O O O O O Si O O O O Hf Hf O O O O O O O O Hf Hf O O Hf O O O Hf O O O O Hf Hf O O O O Hf O Hf O O O Hf O Hf Hf O O O O O Hf Hf Hf O O O Hf Hf O O Hf O Hf O O O Hf O Hf O O O O Hf O Hf O Ra O Ra Dy Ra Ra O O Dy O O Dy O O O O Dy O", "tags": "011011110011110001000010000011011101011110111101000011001110011110001010212112212221211212111111112222111222212212111221122122111222221121122211111111111111111111", "positions_angstrom": [[9.99, 1.163, 5.585], [6.621, 1.035, 11.134], [1.577, 8.13, 11.369], [6.334, 0.602, 7.375], [1.682, 0.619, 12.726], [5.113, 3.374, 12.187], [8.789, 2.598, 14.171], [10.28, 8.463, 9.553], [8.33, 4.993, 8.078], [7.31, 4.896, 9.342], [9.667, 2.085, 9.318], [5.864, 7.686, 10.039], [9.227, 0.617, 9.966], [1.653, 10.422, 10.263], [10.016, 8.405, 7.966], [2.273, 7.023, 7.195], [2.165, 5.665, 6.297], [6.639, 3.958, 12.284], [5.89, 4.426, 8.661], [10.462, 2.546, 6.374], [2.137, 4.033, 8.366], [7.879, 7.685, 6.152], [3.555, 3.507, 11.696], [8.198, 4.75, 6.461], [9.816, 9.944, 7.465], [5.176, 10.099, 6.823], [4.969, 8.501, 7.045], [7.59, 0.715, 6.356], [5.738, 10.262, 11.737], [7.429, 4.323, 10.873], [8.616, 7.689, 7.589], [4.064, 10.355, 11.57], [1.22, 6.644, 11.893], [0.588, 9.252, 10.679], [2.608, 6.528, 8.72], [10.156, 6.291, 12.219], [9.007, 10.452, 6.14], [2.347, 3.762, 12.768], [3.644, 4.614, 10.49], [7.62, 0.977, 9.86], [0.334, 9.42, 14.3], [3.49, 7.952, 6.6], [6.148, 6.878, 13.003], [6.543, 5.3, 13.178], [8.031, 2.457, 9.185], [5.945, 10.098, 13.314], [8.546, 9.016, 5.388], [9.611, 1.207, 13.669], [6.987, 0.029, 8.74], [0.841, 7.789, 7.244], [8.214, 6.169, 5.618], [1.482, 3.083, 6.014], [5.328, 7.044, 11.546], [0.168, 0.061, 13.184], [6.249, 7.796, 6.307], [5.566, 3.624, 7.262], [2.473, 5.136, 9.513], [7.552, 7.708, 13.304], [3.074, 2.129, 10.946], [2.477, 4.132, 6.782], [10.492, 2.224, 7.957], [7.654, 2.936, 13.044], [6.308, 9.097, 10.744], [10.108, 9.711, 11.901], [1.343, 5.523, 10.657], [5.664, 2.043, 7.575], [4.088, 3.887, 6.634], [4.992, 8.235, 8.634], [2.644, 0.647, 11.351], [6.736, 4.058, 6.214], [10.433, 2.892, 10.423], [9.41, 3.754, 6.031], [3.56, 0.465, 22.598], [1.533, 0.274, 20.21], [2.148, 5.722, 23.083], [3.087, 0.446, 16.217], [2.402, 9.072, 21.013], [8.769, 2.223, 24.563], [8.771, 9.219, 24.564], [0.204, 6.253, 15.641], [1.033, 0.472, 22.798], [6.284, 3.974, 22.798], [0.711, 9.223, 24.61], [0.067, 7.677, 16.972], [10.065, 0.472, 24.19], [10.238, 6.865, 18.779], [2.786, 3.747, 18.727], [2.149, 9.222, 23.083], [5.022, 2.383, 17.474], [8.77, 5.724, 24.565], [1.285, 9.203, 18.672], [8.265, 3.913, 19.942], [7.546, 2.291, 20.982], [2.542, 0.958, 18.636], [5.016, 8.719, 16.871], [8.149, 2.387, 15.631], [1.181, 7.571, 20.068], [6.977, 2.02, 17.374], [8.812, 7.466, 22.606], [3.519, 9.22, 24.556], [8.813, 0.468, 22.607], [0.71, 2.223, 24.611], [6.327, 9.399, 18.339], [1.192, 2.739, 16.224], [3.12, 9.557, 17.587], [6.285, 0.474, 22.798], [3.559, 3.969, 22.6], [1.031, 3.972, 22.795], [4.812, 7.472, 24.185], [6.964, 3.997, 18.454], [7.4, 9.223, 23.091], [2.147, 2.223, 23.082], [10.169, 8.588, 20.775], [5.958, 2.222, 24.611], [1.741, 5.769, 20.941], [6.085, 7.615, 19.5], [10.243, 0.765, 19.925], [4.812, 0.471, 24.183], [10.065, 3.972, 24.189], [3.013, 2.442, 17.037], [6.53, 0.715, 19.124], [1.034, 7.471, 22.797], [6.286, 7.474, 22.8], [1.492, 3.947, 20.181], [4.812, 3.972, 24.184], [5.959, 5.722, 24.612], [4.439, 9.686, 19.354], [4.382, 8.061, 20.504], [7.406, 9.311, 21.048], [7.399, 2.223, 23.09], [3.517, 2.22, 24.553], [3.519, 5.723, 24.555], [0.712, 5.721, 24.61], [10.064, 7.471, 24.189], [8.574, 1.954, 18.576], [8.448, 7.717, 20.302], [3.561, 7.468, 22.598], [3.234, 7.202, 19.263], [1.985, 8.233, 16.49], [8.81, 3.97, 22.607], [7.4, 5.723, 23.092], [5.959, 9.224, 24.611], [8.329, 0.529, 20.239], [7.873, 5.755, 20.753], [3.079, 8.764, 14.107], [3.396, 4.155, 15.956], [4.912, 5.628, 17.389], [0.178, 4.058, 12.03], [4.74, 2.124, 20.306], [10.22, 0.79, 16.875], [8.925, 8.31, 15.957], [2.026, 2.162, 20.98], [9.604, 7.496, 13.998], [5.291, 7.348, 14.303], [1.972, 6.414, 13.282], [6.672, 9.048, 15.062], [9.955, 3.726, 14.046], [6.944, 6.548, 9.614], [6.975, 0.058, 16.659], [10.188, 3.956, 19.563], [1.549, 4.515, 14.969], [8.321, 9.129, 18.759]]}, "structure_after_r2SCAN": {"cell_angstrom": [10.5, 10.5, 30.0], "elements": "O O O Si O O Si O O Si Si Si O O Si Si O Si O Si O Si Si Si O O Si O Si O O O Si Si O O Si O O Si O O Si O O O O O O O O O O Si O Si Si O O Si O O O O O O O O Si O O O O Hf Hf O O O O O O O O Hf Hf O O Hf O O O Hf O O O O Hf Hf O O O O Hf O Hf O O O Hf O Hf Hf O O O O O Hf Hf Hf O O O Hf Hf O O Hf O Hf O O O Hf O Hf O O O O Hf O Hf O Ra O Ra Dy Ra Ra O O Dy O O Dy O O O O Dy O", "tags": "011011110011110001000010000011011101011110111101000011001110011110001010212112212221211212111111112222111222212212111221122122111222221121122211111111111111111111", "positions_angstrom": [[9.99, 1.163, 5.585], [6.651, 1.031, 11.116], [1.647, 8.134, 11.273], [6.334, 0.602, 7.375], [1.796, 0.62, 12.64], [5.195, 3.356, 12.13], [8.926, 2.654, 14.094], [10.286, 8.469, 9.543], [8.33, 4.993, 8.078], [7.31, 4.896, 9.342], [9.696, 2.065, 9.334], [5.888, 7.68, 10.037], [9.248, 0.586, 9.95], [1.695, 10.438, 10.171], [10.016, 8.405, 7.966], [2.273, 7.023, 7.195], [2.165, 5.665, 6.297], [6.724, 3.926, 12.244], [5.89, 4.426, 8.661], [10.462, 2.546, 6.374], [2.137, 4.033, 8.366], [7.879, 7.685, 6.152], [3.642, 3.493, 11.637], [8.198, 4.75, 6.461], [9.816, 9.944, 7.465], [5.176, 10.099, 6.823], [4.969, 8.501, 7.045], [7.59, 0.715, 6.356], [5.767, 10.245, 11.685], [7.493, 4.294, 10.828], [8.616, 7.689, 7.589], [4.112, 10.328, 11.434], [1.216, 6.666, 11.794], [0.644, 9.269, 10.632], [2.608, 6.528, 8.72], [10.146, 6.329, 12.054], [9.007, 10.452, 6.14], [2.439, 3.752, 12.697], [3.716, 4.619, 10.441], [7.649, 0.965, 9.851], [0.435, 9.475, 14.272], [3.49, 7.952, 6.6], [6.259, 6.86, 12.968], [6.663, 5.285, 13.096], [8.065, 2.434, 9.166], [5.928, 10.056, 13.254], [8.546, 9.016, 5.388], [9.789, 1.298, 13.581], [6.987, 0.029, 8.74], [0.841, 7.789, 7.244], [8.214, 6.169, 5.618], [1.482, 3.083, 6.014], [5.373, 7.047, 11.536], [0.291, 0.096, 13.14], [6.249, 7.796, 6.307], [5.566, 3.624, 7.262], [2.522, 5.129, 9.497], [7.656, 7.703, 13.21], [3.17, 2.129, 10.85], [2.477, 4.132, 6.782], [10.492, 2.224, 7.957], [7.75, 2.907, 12.981], [6.372, 9.086, 10.704], [10.204, 9.726, 11.878], [1.384, 5.505, 10.604], [5.664, 2.043, 7.575], [4.088, 3.887, 6.634], [4.992, 8.235, 8.634], [2.711, 0.65, 11.25], [6.736, 4.058, 6.214], [10.487, 2.829, 10.446], [9.41, 3.754, 6.031], [3.83, 0.526, 22.388], [1.793, 0.349, 20.012], [2.417, 5.783, 22.873], [3.258, 0.455, 16.001], [2.65, 9.136, 20.808], [9.038, 2.284, 24.352], [9.04, 9.28, 24.353], [0.322, 6.325, 15.547], [1.302, 0.533, 22.587], [6.553, 4.035, 22.588], [0.98, 9.284, 24.399], [0.226, 7.77, 16.842], [10.334, 0.532, 23.98], [10.445, 6.924, 18.628], [2.999, 3.8, 18.529], [2.418, 9.283, 22.873], [5.223, 2.417, 17.242], [9.039, 5.784, 24.355], [1.488, 9.26, 18.492], [8.513, 3.949, 19.737], [7.8, 2.357, 20.799], [2.759, 1.005, 18.416], [5.234, 8.782, 16.697], [8.318, 2.455, 15.549], [1.429, 7.636, 19.886], [7.172, 2.081, 17.248], [9.081, 7.527, 22.395], [3.788, 9.281, 24.346], [9.082, 0.528, 22.396], [0.98, 2.284, 24.4], [6.569, 9.475, 18.168], [1.377, 2.766, 16.056], [3.326, 9.591, 17.389], [6.554, 0.535, 22.587], [3.828, 4.03, 22.389], [1.3, 4.033, 22.585], [5.081, 7.533, 23.974], [7.128, 4.009, 18.329], [7.67, 9.284, 22.88], [2.416, 2.284, 22.872], [10.422, 8.646, 20.605], [6.228, 2.283, 24.401], [2.024, 5.829, 20.738], [6.329, 7.664, 19.298], [10.502, 0.836, 19.748], [5.081, 0.532, 23.973], [10.334, 4.032, 23.979], [3.216, 2.478, 16.827], [6.763, 0.78, 18.968], [1.303, 7.532, 22.586], [6.555, 7.534, 22.589], [1.728, 4.012, 19.984], [5.081, 4.033, 23.974], [6.228, 5.783, 24.402], [4.673, 9.746, 19.153], [4.632, 8.12, 20.286], [7.665, 9.365, 20.844], [7.668, 2.284, 22.879], [3.786, 2.281, 24.343], [3.788, 5.784, 24.344], [0.981, 5.782, 24.399], [10.334, 7.532, 23.978], [8.809, 2.041, 18.435], [8.717, 7.767, 20.106], [3.83, 7.529, 22.388], [3.469, 7.272, 19.054], [2.166, 8.25, 16.336], [9.079, 4.031, 22.396], [7.669, 5.784, 22.881], [6.228, 9.285, 24.4], [8.585, 0.596, 20.049], [8.131, 5.806, 20.561], [3.239, 8.779, 13.941], [3.56, 4.21, 15.774], [5.111, 5.686, 17.238], [0.284, 4.082, 12.003], [4.993, 2.295, 20.124], [10.425, 0.781, 16.761], [9.001, 8.308, 15.839], [2.277, 2.231, 20.776], [9.732, 7.519, 13.917], [5.418, 7.286, 14.279], [1.919, 6.398, 13.194], [6.798, 9.042, 14.98], [10.015, 3.846, 13.98], [6.954, 6.542, 9.586], [7.197, 0.105, 16.502], [10.437, 4.064, 19.356], [1.686, 4.58, 14.902], [8.592, 9.219, 18.572]]}, "notes_on_the_results": {"known_limit": "Where our DFT code holds a lanthanide's 4f shell in the core, it uses pslibrary's PAW files with an added f projector. That projector was set by agreement with VASP, so a repeat in VASP isn't wholly independent. "}, "run_times": ["melt and quench of 2 cells with the learned potential PET-MAD, 64 runs (162 atoms): 3,016 to 5,166 s each on 4 vCPUs (AMD EPYC, Intel Xeon).", "r²SCAN relaxation in our DFT code, 126 runs (162 atoms): 286 to 3,027 s each on 16 vCPUs (AMD EPYC, Intel Xeon).", "HSE06 single point in our DFT code, 4 runs (162 atoms): 567 to 840 s each on 16 vCPUs (AMD EPYC)."]}